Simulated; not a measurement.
{"formula": "C6H6BrCuNO4", "space_group": "P2_1/c", "property": "refractive index and optical absorption", "method": {"name": "r²SCAN+rVV10 by independent particles, moved to HSE06's gap, without excitons, local fields, phonons or spin–orbit coupling", "program": "dft", "known_error": "We have no test on magnets, and in our tests on 54 other crystals with direct gaps over 1.2 eV, it missed the refractive index measured below the gap by 3% on average."}, "notes": ["The onsets share the error of HSE06's gap. In our tests on nine magnetic oxides of copper, HSE06's gap was always wider than the measured one, by 1.4 eV on average.", "The remaining notes are on the crystal's structure and ground state.", "r²SCAN binds monovalent Cu in oxides too weakly against divalent Cu and the metal, by about 0.1 eV for each Cu atom in our test against measurement. So it makes Cu₂O unstable against CuO and Cu, though the real one is stable. r²SCAN binds monovalent Cu in halides too weakly against divalent Cu and the metal, by 0.3 to 0.5 eV for each Cu atom in our tests against measurement. So it makes the real CuCl, CuBr and CuI unstable, and halides with less Cu too stable.", "Without a U, the gap in r²SCAN+rVV10 of a compound with moments on an open d shell can be several times too narrow.", "r²SCAN+rVV10 can choose the wrong magnetic order, or give one to a crystal that really has none."], "caution": "Some of these results are doubtful; see the notes after them.", "values": {"refractive_index_at_long_wavelengths": 1.76, "electronic_permittivity": 3.09, "refractive_index_at_589_nm": 1.8, "refractive_index_at_589_nm_by_polarisation": {"nearly perpendicular to the ab plane": 1.71, "along b": 1.72, "at 9° from a": 1.95}, "birefringence_at_long_wavelengths": 0.213, "birefringence_at_589_nm": 0.244, "abbe_number": 25, "onset_of_direct_absorption_at_1_per_μm_eV": 3.5, "onset_above_band_gap_eV": 0.11, "onset_of_direct_absorption_at_10_per_μm_eV": 4.62, "direct_absorption_at_589_nm_per_μm": 0, "efficiency_of_an_ideal_solar_cell_0.5_μm_thick_by_direct_absorption_percent": 0.8}, "structure": {"cell": {"a": 9.616, "b": 9.71, "c": 9.471, "beta": 111.03}, "sites": [["N", "4e", 0.2168, 0.0366, 0.3853], ["H", "4e", 0.013, 0.2463, 0.5115], ["H", "4e", 0.1247, 0.0641, 0.8344], ["H", "4e", 0.1503, 0.6129, 0.7233], ["H", "4e", 0.1924, 0.6233, 0.1903], ["H", "4e", 0.4705, 0.6282, 0.3208], ["H", "4e", 0.4844, -0.0169, 0.2163], ["Cu", "4e", 0.4918, 0.1561, 0.4132], ["C", "4e", 0.0393, 0.0055, 0.7495], ["C", "4e", 0.0364, 0.1675, 0.442], ["C", "4e", 0.0769, 0.5986, 0.1688], ["C", "4e", 0.1082, 0.5355, 0.7797], ["C", "4e", 0.1846, 0.1366, 0.4691], ["C", "4e", 0.3068, 0.2138, 0.5878], ["O", "4e", 0.2807, 0.2453, 0.1993], ["O", "4e", 0.3557, 0.0027, 0.4057], ["O", "4e", 0.428, 0.2383, 0.5649], ["O", "4e", 0.4467, 0.5594, 0.2386], ["Br", "4e", 0.3206, 0.6695, 0.5483]], "relaxed_in": "r²SCAN+rVV10", "starting_structure": "a measured one from the Crystallography Open Database"}, "ground_state": {"method": "r²SCAN+rVV10", "program": "dft", "energy_above_hull_meV_per_atom": 271, "magnetic_order": "ferromagnetic", "kind_of_order_is_decided_in_this_method": false}, "notes_on_the_results": {"notes": ["Every transition is moved up by 2.17 eV, which makes the least direct gap 3.48 eV, as in HSE06. The band gap in HSE06 is 3.39 eV, and without a phonon or the flip of a spin nothing is absorbed between the two.", "The transition across r²SCAN+rVV10's least direct gap, at Γ, is weak: its Kane energy 2|p|²/m is 0.04 eV, as a mean over polarisations. The first transition at that point whose mean Kane energy is 1 eV or more lies 1.83 eV higher.", "Some polarisation reaches 1 per μm at 3.48 eV, but from 4.03 to 4.21 eV none does, and only at 4.35 eV do they all. The first polarisation lies at 7° from a and the last along b, 90° apart. In between, the strongest absorption falls back to 0.00 per μm, at 4.11 eV.", "Up to 10 eV, the mean ε₂, smoothed by 0.1 eV, has peaks of 1.4 at 4.8 eV, 2.4 at 5.4 eV, 3.1 at 6.5 eV and 1.3 at 8.2 eV.", "The shift exceeds the gap that it corrects, so the strength of the absorption near the edge is uncertain. Where that absorption is strong, the index is uncertain too, even at long wavelengths. In a magnet one shift for all transitions is crude, and those within an ion's own shell, which colour many such crystals, are missing. Local fields would lower the index and the absorption most for light polarised perpendicular to its layers. In our tests on four layered semiconductors, that index less the one within the layers was 0.2 to 0.6 too high, so a large birefringence may be half the real one, and a small one many times too small or of the wrong sign.", "A weaker band lies below the main absorption, and the onset at 1 per μm may be either's.", "The remaining notes are on the crystal's structure and ground state.", "The magnetic order is undecided, since the lowest states are too close to rank with confidence.", "The gap depends on the order: in r²SCAN+rVV10 and on the same k-points, another state, with opposed spins and no net moment, has a gap that is 0.08 eV wider."]}, "run_times": {"this_property": ["HSE06 single point with band energies (76 atoms, 12 k-points, bands at 6 k-points, spin-polarised): 84 s on 32 vCPUs (AMD EPYC).", "r²SCAN+rVV10 single point with independent-particle optics (76 atoms, 48 k-points, 365 bands, k·p interpolation between the k-points, spin-polarised): 3.3 min on 16 vCPUs (AMD EPYC).", "r²SCAN+rVV10 single point with independent-particle optics (76 atoms, 48 k-points, 1 k-point for the optics, 92 empty bands, spin-polarised): 2.7 min on 16 vCPUs (AMD EPYC).", "Together these used 2.3 vCPU-hours."]}}